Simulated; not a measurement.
{"formula": "CsOsOBr4", "space_group": "C2/m", "property": "Bader charges", "method": {"name": "r²SCAN+rVV10, with Bader's analysis of the density", "program": "our DFT code", "known_error": "In our tests on over 100 crystals, our DFT code's and VASP's mean charges of an element differed by 0.01 e in the median, and by about 0.3 e at most, in perchlorates, where our DFT code's match a calculation with all the electrons."}, "notes": ["Sites are numbered by element in the order of the structure's list, and are given only where an element's atoms differ by 0.05 e or more.", "A Bader charge is not an oxidation state: in a salt it's usually smaller, and in an alloy it also counts how the atoms share the space.", "Our own script averages the atoms' charges, and gives any maximum of the density on a bond between two like atoms of a non-metal or metalloid to those atoms.", "The values leave out spin–orbit coupling.", "The remaining notes are on the crystal's structure and ground state.", "Without a U, the gap in r²SCAN+rVV10 of a compound with moments on an open d shell can be several times too narrow.", "r²SCAN+rVV10 can choose the wrong magnetic order, or give one to a crystal that really has none."], "caution": "Some of these results are doubtful; see the notes after them.", "structure": {"cell": {"a": 12.886, "b": 3.769, "c": 8.432, "beta": 110.66}, "sites": [["Cs", "2a", 0, 0, 0], ["Os", "2d", 0, 0.5, 0.5], ["O", "2c", 0, 0, 0.5], ["Br", "4i", 0.346, 0, 0.2145], ["Br", "4i", 0.3593, 0, 0.6379]], "relaxed_in": "r²SCAN+rVV10", "starting_structure": "a calculated one from the Open Quantum Materials Database"}, "values": {"mean_charges_e": null}, "ground_state": {"method": "r²SCAN+rVV10", "program": "our DFT code", "energy_above_hull_meV_per_atom": 53, "magnetic_order": "antiferromagnetic"}, "notes_on_the_results": {"notes": ["A run for this analysis departs from the ground state's: a moment differs by 1.00 μB. So one of the two isn't converged, or they are in different states. For that reason its figures, which follow, don't count as the crystal's values.", "Bader charges, in e, as each element's mean: Cs +0.83, Os +1.65, O −0.89 and Br −0.40.", "Where an element's atoms differ, their charges by site are: Br1 −0.44 and Br2 −0.36.", "The atoms' regions have mean volumes, in Å³, of: Cs 34.1, Os 13.7, O 12.6 and Br 32.8.", "The remaining notes are on the crystal's structure and ground state.", "The crystal's strongest bonds, judged by their lengths, formed layers before its relaxation, and now form a three-dimensional network.", "The ground state leaves out spin–orbit coupling, which is strong on Os, and can change or remove the moments, and with them the order and any gap.", "A further run with spin–orbit coupling ended with markedly other moments than the ground state's, which may or may not be the coupling's doing."]}, "run_times": {"this_property": ["Our DFT code, r²SCAN+rVV10 single point with Bader charges (14 atoms, 280 k-points, spin-polarised): 32 min on 16 vCPUs (Intel Xeon)."]}}